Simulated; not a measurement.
{"formula": "La5Sn3", "space_group": "P6_3/mcm", "property": "surface energy and work function", "of": {"face": "(1 0 -1 0)", "termination": "Sn, with La at 0.42 Å beneath it as cut"}, "method": {"name": "r²SCAN on a slab", "program": "dft", "known_error": "In our r²SCAN tests on four faces of Fe and Ni, work functions were 0.25 to 1.0 eV too low, and Fe's mean surface energy matched measurement; other magnets' are untested."}, "notes": ["The slab was started in the crystal's magnetic order, and no other was tried at the face.", "The surface stress is rough: in our test on one face of a metal, it went from 0.8 to 1.9 N/m with the mesh and the thickness.", "The moments are sizes, for each element's outermost atoms, however deep those lie. Each is within a sphere whose radius is about 0.4 of its atom's shortest bond, so a change in that bond at the face changes the value by that alone.", "The cut breaks 18.0 La–Sn (3.42 to 3.46 Å) and 12.0 La–La (4.00 Å) bonds per nm², for the two new faces together.", "The slab is bare and stoichiometric. A learned potential (PET-OMat) chose its cut and starting positions, from which r²SCAN relaxed it. A reconstruction may have been missed, and no other thickness was tried.", "The values leave out spin–orbit coupling.", "The remaining notes are on the crystal's structure and ground state.", "r²SCAN can give a metal moments that are too large, or that the real one lacks, and can choose the wrong order."], "values": {"surface_energy_J_per_m2": 0.9, "work_function_eV": 3.81, "tensile_surface_stress_averaged_over_directions_N_per_m": 1.2, "outer_atoms_move_out_from_slab_middle_A": {"Sn": -0.1}, "moment_within_spheres_of_topmost_atoms_μB": {"La": 0.34}, "their_moment_within_spheres_in_the_crystal_μB": {"La": 0.33}}, "structure": {"cell": {"a": 9.624, "c": 6.936}, "sites": [["La", "4d", "1/3", "2/3", 0], ["La", "6g", 0.2619, 0, 0.25], ["Sn", "6g", 0.6167, 0, 0.25]], "relaxed_in": "r²SCAN", "starting_structure": "a calculated one from the Materials Project", "slab": {"atoms": 32, "thickness_A": 16.7, "surface_cell": {"a": 6.94, "b": 9.62, "gamma": 90.0}}}, "ground_state": {"method": "r²SCAN", "program": "dft", "energy_above_hull_meV_per_atom": 0, "magnetic_order": "ferromagnetic"}, "notes_on_the_results": {"notes": ["Another cut of this face gives 0.82 J/m², as the mean of its two sides."]}, "run_times": {"this_property": ["The learned potential PET-OMat, first guess at the structure, which DFT may not use (16 atoms): 11 s on 4 vCPUs (AMD EPYC).", "The learned potential PET-OMat, screening and relaxations of candidate slabs, 3 runs (at most 96 atoms): from 51 s (1 face) to 5.0 min (12 faces) on 16 vCPUs, summing to 6.9 min.", "r²SCAN relaxation in a fixed cell, 5 runs (32 atoms, spin-polarised, cell with vacuum): from 86 s (16 k-points, 5 steps) to 4.5 min (16 k-points, 8 steps) on 16 vCPUs (AMD EPYC), summing to 16 min.", "r²SCAN single point, 8 runs (spin-polarised): from 57 s (16 atoms, 360 k-points) to 5.9 min (16 atoms, 384 k-points) on 16 vCPUs, summing to 25 min.", "Together these used 13 vCPU-hours.", "These runs were for 5 cuts of its faces together."]}}